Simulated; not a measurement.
{"formula": "CuSbS2", "space_group": "Pnma", "property": "point defect", "of": {"defect": "Te on Sb's site"}, "method": {"name": "r²SCAN+rVV10 supercell at one k-point, searched from several starting structures in PBEsol, corrected for its size, and set against HSE06's band edges", "program": "VASP 6.6.1, with our DFT code for the band edges and the permittivity, and pydefect 0.10.1 for the correction", "known_error": "Twenty donors' levels were 0.15 eV from measured ones on average, but the seven deeper than 0.1 eV were 0.4 off and the worst 1.4; formation energies were 0.5 eV off for Schottky and Frenkel pairs, nearly all in halides, and a like calculation of neutral oxygen vacancies was 0.8 eV off."}, "notes": ["Charges from +1 to −1 were calculated, in a supercell of 64 atoms whose images lie 9.7 Å apart. There, at one mean-value k-point, away from Γ, VASP relaxed nine defect structures with PBEsol, and then, with r²SCAN+rVV10, the best at each charge that the defect held. A relaxation stops, often at its first step in the second functional, once it is predicted to gain under 4 meV more in the first or 8 meV in the second, and that gain is counted. One that runs out of steps may have up to 50 meV left. The size correction (after Kumagai and Oba) uses a static permittivity of 15 to 38 by axis.", "Only the nearest neighbours are listed, so longer bonds may be left out.", "The remaining notes are on the crystal's structure and ground state.", "r²SCAN+rVV10 puts Cu's and Ag's filled d levels too high, so such a compound's gap is typically 0.6 to 1.1 eV too narrow, and can close."], "caution": "The crystal's structure or ground state is in some doubt; see the notes after the results.", "values": {"host_band_gap_eV": 1.62, "stable_charges": [1, -1], "further_charges_may_be_stable": true, "transition_levels": [{"charges": "+1/-1", "above_valence_band_eV": 0.92, "below_conduction_band_eV": 0.69}], "formation_energy_with_fermi_level_at_valence_band_top_eV": {"+1": 0.84, "0": 1.79, "-1": 2.69}, "formation_energy_with_fermi_level_in_mid_gap_eV": 1.65, "growth_for_these_energies": {"favours_the_defect": "most", "chemical_potentials_from_elements_at_0_K_eV": {"Te": -0.22, "Sb": 0.0}, "in_equilibrium_with": ["solid Sb₂S₃ from the Materials Project", "solid Cu₉Sb₄S₁₂ (structure by analogy)", "solid Sb₈Te₉"]}, "capture_of_a_carrier": {"charge_before": -1, "captures": "hole", "zero_phonon_line_eV": 0.89, "relaxation_energy_eV": 0.24, "mean_phonon_energy_meV": 18, "huang_rhys_factor": 13.2, "classical_barrier_to_nonradiative_capture_eV": 0.45, "emission_peak_if_radiative_eV": 0.66, "emission_width_at_300_K_eV": 0.27}}, "structure": {"cell": {"a": 6.045, "b": 3.772, "c": 14.41}, "sites": [["Cu", "4c", 0.2458, 0.25, 0.1736], ["Sb", "4c", 0.2738, 0.25, 0.9364], ["S", "4c", 0.1216, 0.25, 0.3224], ["S", "4c", 0.378, 0.25, 0.5986]], "relaxed_in": "r²SCAN+rVV10", "starting_structure": "a measured one from the Crystallography Open Database"}, "ground_state": {"method": "r²SCAN+rVV10", "program": "our DFT code", "energy_above_hull_meV_per_atom": 2, "magnetic_order": "none"}, "notes_on_the_results": {"notes": ["Aligned by the mean electrostatic potential, HSE06's valence-band top lies 0.56 eV below r²SCAN+rVV10's, and its conduction-band bottom 0.08 eV above r²SCAN+rVV10's, whose gap is 0.98 eV with the supercell's settings. These values leave out spin–orbit coupling, which hardly changes the ground state's gap. Unless it is said below, a deep level stays put while those edges move, so its depth changes by that edge's shift.", "The level (+1/−1) takes more than one electron at once, but there the charge 0 lies 0.03 eV higher, so near that a negative U isn't shown.", "At a charge of +1, it has 3 S at 2.42 to 2.55 Å, where Sb had 3 S at 2.44 to 2.58 Å. At a charge of −1, it has 4 S at 2.54 to 3.09 Å, where Sb had 5 S at 2.44 to 3.14 Å (of which 1 S is now 3.18 Å away), and one S atom has moved 0.7 Å away from the defect's site.", "These energies put the crystal 2 meV per atom above its competing phases of other formulas, which is within the functional's error, so it is taken as level with them, which narrows the chemical potentials' range or fixes them.", "At a charge of −1 the defect can capture a hole from the valence-band top, which frees 0.89 eV. The atoms then move, by 2.4 amu^½ Å in mass-weighted distance, and give 0.24 eV to phonons, so the emission peaks at 0.66 eV. Of that relaxation, 0.05 eV is the correction for the cell's size, mostly for the ions' polarisation beyond it. The motion and its forces are only those within the cell. By the forces that set off that motion, the phonons' mean energy is 18 meV, and so the Huang–Rhys factor is 13. That makes the band 0.16 eV wide at half its height in the cold, and 0.27 eV at 300 K. The two states' parabolas cross 0.45 eV up, which is the classical barrier to capture without light. Any error in HSE06's gap passes into these energies. This capture is at the level (0/−1), 0.89 eV above the valence-band top and 0.72 eV below the conduction-band bottom. That isn't among the levels above, since the state at a charge of 0 misses being stable by 0.03 eV where it comes nearest. In that state, with one unpaired electron and 52% of the atoms' spin on one Te and one S, it has 3 S at 2.54 to 2.88 Å, where Sb had 3 S at 2.44 to 2.58 Å. Stiff modes rule the phonons' mean energy, so the Huang–Rhys factor is a lower bound. In our tests in GaN, this method's emission peaks were 0.15 to 0.9 eV too low.", "The remaining notes are on the crystal's structure and ground state.", "Learned potentials relaxed some other structures of this formula and put them higher, and DFT didn't calculate them, so one may still be lower."]}, "run_times": {"this_property": ["Our DFT code, r²SCAN single point, 2 runs (16 atoms): 13 s (30 k-points) and 25 s (120 k-points) on 4 vCPUs (Intel Xeon).", "Our DFT code, r²SCAN single point with band energies (16 atoms, 30 k-points, bands at 56 k-points): 8 s on 16 vCPUs (AMD EPYC).", "Our DFT code, r²SCAN single point with band energies, 5 runs (16 atoms): from 12 s (30 k-points, bands at 15 k-points) to 23 s (30 k-points, bands at 29 k-points) on 4 vCPUs, summing to 89 s.", "Our DFT code, HSE06 single point with band energies (16 atoms, 64 k-points, bands at 4 k-points): 4.4 min on 16 vCPUs (AMD EPYC).", "Our DFT code, r²SCAN DFPT Γ-point phonons, permittivity and Born charges with their ground state (16 atoms, 80 k-points, further k-points of its own for the field's response): 1.9 min on 16 vCPUs (AMD EPYC).", "pydefect, finite-size charge corrections, 13 runs: 2 to 4 s each on 4 vCPUs (AMD EPYC), summing to 37 s.", "Its runs, timed or not, include those on the perfect crystal, and any on an element, but not those behind its hull of competing phases."]}}